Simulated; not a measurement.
{"formula": "MgCuSn", "space_group": "P-62m", "property": "orbital make-up of the electronic states", "method": {"name": "r²SCAN, with Löwdin's projections of the states", "program": "our DFT code", "known_error": "In our tests on 61 crystals, our DFT code and VASP agreed within 0.05 eV on a centre and 1 point on a share nine times in ten, but another choice of orbitals often changes a share by 10 to 60% of itself, and typically moves a centre by 0.1 eV, or by 0.3 for an early metal's d and 0.7 for a metal's p."}, "notes": ["Our DFT code projects the states on free atoms' orbitals, made orthogonal by Löwdin's method, and our own script averages over energy, so counts and shares are approximate.", "A shell's centre is the mean energy of the middle 80% of its filled states, over all its element's atoms, and its marks are the means around their 10% and 90% points. Its count includes its share of the bonds, so a formally empty shell has one too.", "Energies are from the Fermi level, and states are counted down to −12 eV, or −17 for Sn 5s and Sn 5p. A shell may have gaps between its marks, so its centre is a mean and needn't be a level. Weight in a distant band can pull a mark far out, and the centre too.", "Densities of states are of both spins, and are converged to about 5%, except beside narrow peaks and in dips. Those at the Fermi level are averaged over about 0.1 eV, so beside a steep edge they take in its tail.", "The rest of the states lies in shells that aren't named, such as most elements' outer s, or in no orbital, as between the atoms. Most metals' empty p shells aren't projected on, so their neighbours' counts and shares take in part of that weight.", "These states are calculated without spin–orbit coupling, which would split Sn 5p."], "structure": {"cell": {"a": 7.319, "c": 3.603}, "sites": [["Mg", "3f", 0.3838, 0, 0], ["Cu", "1a", 0, 0, 0], ["Cu", "2d", "1/3", "2/3", 0.5], ["Sn", "3g", 0.7194, 0, 0.5]], "relaxed_in": "r²SCAN", "starting_structure": "a calculated one from the Open Quantum Materials Database"}, "values": {"filled_shells": {"Cu 3d": {"electrons_per_atom": 9.8, "centre_eV": -3.49, "lower_mark_eV": -4.2, "upper_mark_eV": -2.8}, "Sn 5s": {"electrons_per_atom": 1.7, "centre_eV": -7.56, "lower_mark_eV": -9.9, "upper_mark_eV": -2.2}, "Sn 5p": {"electrons_per_atom": 3.5, "centre_eV": -3.29, "lower_mark_eV": -6.5, "upper_mark_eV": -0.7}}, "states_at_the_fermi_level_per_eV_per_atom": 0.28, "mean_states_per_eV_per_atom_in_ranges_from_the_fermi_level": {"−1.5 to 0 eV": 0.35, "−0.3 to 0 eV": 0.35, "0 to 0.3 eV": 0.25, "0 to 1.5 eV": 0.29}, "shares_at_the_fermi_level_percent": {"Sn 5p": 53, "Cu 3d": 7, "Sn 5s": 6, "the rest": 33}, "states_at_the_fermi_level_per_eV_per_atom_of_its_element": {"Cu 3d": 0.063, "Sn 5s": 0.052, "Sn 5p": 0.45}}, "ground_state": {"method": "r²SCAN", "program": "our DFT code", "energy_above_hull_meV_per_atom": 110, "magnetic_order": "none"}, "notes_on_the_results": {"notes": ["Within 1.5 eV of the Fermi level the density of states, per eV and atom and averaged over about 0.1 eV, is highest (0.44) at the lower end of that range. Within 1.5 eV of the Fermi level it is lowest (0.24) at +0.20 eV.", "The remaining notes are on the crystal's structure and ground state.", "The crystal lies 110 meV per atom above another structure of this formula, one from the Materials Project in space group F-43m."]}, "run_times": {"this_property": ["Our DFT code, r²SCAN single point with density of states (9 atoms, 360 k-points, 2,178-point k-mesh for the density of states): 37 s on 16 vCPUs (Intel Xeon)."]}}